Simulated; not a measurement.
{"formula": "PrSeF", "space_group": "P4/nmm", "property": "band gap", "method": {"name": "HSE06, without phonons or spin–orbit coupling", "program": "our DFT code", "known_error": "In our tests on six semiconductors with 4f electrons in the core, HSE06's gap was narrower than the measured one, mostly an edge of absorption, by 0.35 eV on average and by up to 0.6."}, "notes": ["Real 4f levels can lie within the gap, and absorb light below it.", "The remaining notes are on the crystal's structure and ground state.", "Pr is calculated as trivalent, with its 4f electrons held in the core, so their moment and levels are left out. Its PAW file is pslibrary's, regenerated with an added f projector that was set by agreement with VASP.", "Pr's filled 4f level can really lie above the anions' bands, and narrow the gap greatly. Pr₂O₃'s measured optical gap is 3.9 eV (quoted by Boust et al., arXiv:2110.00400), while in our test HSE06 gave 5.3 with Pr's 4f shell frozen."], "caution": "The crystal's structure or ground state is in some doubt; see the notes after the results.", "structure": {"origin_choice": 2, "cell": {"a": 4.085, "c": 7.183}, "sites": [["Pr", "2c", 0.25, 0.25, 0.2173], ["Se", "2c", 0.25, 0.25, 0.6483], ["F", "2a", 0.75, 0.25, 0]], "relaxed_in": "r²SCAN", "starting_structure": "a calculated one, made by putting other elements into a structure from the Materials Project or the Crystallography Open Database and relaxing it with the learned potential PET-OMat"}, "values": {"band_gap_eV": 1.76, "gap_type": "direct", "valence_top_at": "Γ", "conduction_bottom_at": "Γ", "least_direct_gap_eV": 1.76}, "ground_state": {"method": "r²SCAN", "program": "our DFT code", "energy_above_hull_meV_per_atom": 0, "band_gap_eV": 1.39, "magnetic_order_without_4f_moments": "none"}, "notes_on_the_results": {"notes": ["The remaining notes are on the crystal's structure and ground state.", "Only estimates put some other structures of this formula higher, so one may still be lower. They rest partly on a stored DFT result in VASP's r²SCAN+D4, shifted by a fit to the scale of our DFT code's r²SCAN, and partly on a structure that a learned potential relaxed, and DFT didn't."]}, "run_times": {"this_property": ["Our DFT code, HSE06 single point (6 atoms, 128 k-points): 11 s on 16 vCPUs (AMD EPYC)."]}}